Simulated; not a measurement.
{"formula": "CO2", "space_group": "P4_2/mnm", "property": "effective masses", "method": {"name": "r²SCAN+rVV10 without spin–orbit coupling or phonons, as the bare bands' conductivity masses, averaged over each edge's carriers at 300 K", "program": "The DFT code and BoltzTraP2 26.3.1"}, "notes": ["A carrier's mass is the harmonic mean over directions.", "The distance to the next band is the least at one k-point, among the states within 0.1 eV of the edge.", "Values are capped at 50 mₑ. A heavier mass is only rough, and the interpolation's noise can make it far too light.", "The remaining notes are on the crystal's structure and ground state.", "In a crystal of molecules, the gap in r²SCAN+rVV10 was typically 35 to 45% narrower than by G₀W₀ in our tests."], "caution": "Some of these results are doubtful; see the notes after them.", "structure": {"cell": {"a": 4.193, "c": 4.604}, "sites": [["C", "2a", 0, 0, 0], ["O", "4f", 0.1957, 0.1957, 0]], "relaxed_in": "r²SCAN+rVV10", "starting_structure": "a calculated one from the Materials Project"}, "values": {"electron_mass_mₑ": 0.7, "electron_masses_by_direction_mₑ": {"in the ab plane": 0.64, "along c": 0.87}, "electron_density_of_states_mass_mₑ": 0.71, "effective_density_of_conduction_states_at_300_K_per_cm3": 1.5e+19, "conduction_bottom_at": "Γ", "distance_to_the_next_conduction_band_eV": 0.94, "hole_mass_mₑ": 3.0, "hole_masses_by_direction_mₑ": {"in the ab plane": 2.0, "along c": "over 50"}, "hole_density_of_states_mass_mₑ": 11, "effective_density_of_valence_states_at_300_K_per_cm3": 9.4e+20, "valence_top_at": "A", "distance_to_the_next_valence_band_eV": 0.0}, "ground_state": {"method": "r²SCAN+rVV10", "program": "dft", "energy_above_hull_meV_per_atom": 9, "magnetic_order": "none"}, "notes_on_the_results": {"notes": ["Holes, whose edge lies at A: 2.02 mₑ in the ab plane and over 420 along c, with a harmonic mean of 3.02. Their density-of-states mass, with all bands and valleys, is 11.2 mₑ. Two bands meet at the edge, to within 5 meV.", "The remaining notes are on the crystal's structure and ground state.", "The crystal lies 9 meV per atom above another structure of this formula, a measured one (COD 9007643) in space group Pa-3."], "on_the_method": {"known_error": "We have no test on crystals of molecules or on bands as narrow as its holes', whose masses depend strongly on the functional, and whose real carriers often hop as small polarons."}}, "run_times": {"this_property": ["r²SCAN+rVV10 single point with band energies, 6 runs (6 atoms, 108 k-points): from 6 s (bands at 1 k-point) to 13 s (bands at 320 k-points) on 4 vCPUs (Intel Xeon), summing to 64 s.", "BoltzTraP2, band interpolation and Boltzmann transport (6 atoms, 3 bands, 493 irreducible k-points): 7 s on 4 vCPUs (AMD EPYC).", "Together these used 4.7 vCPU-minutes."]}}